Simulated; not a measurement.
{"formula": "CrMoF5", "space_group": "P2_1/c", "property": "band gap and magnetic moments under pressure", "method": {"name": "r²SCAN+U (U = 1 eV on Cr and 2.7 eV on Mo), from cells of slightly less and more volume with the shape and atoms relaxed, at 0 K", "program": "dft", "known_error": "In our tests of r²SCAN on nine mostly stiff crystals without moments, the gap's dE/d ln V was on average 1.0 eV from the measured one and its dE/dP 7 meV per GPa, though a soft crystal's error per GPa can be many times that, and those tests say nothing of a magnet's slopes."}, "notes": ["The remaining notes are on the crystal's structure and ground state.", "The gap in r²SCAN+U may be too narrow, but a U on Mo or W can also open a gap in a crystal that is really a metal.", "r²SCAN+U can choose the wrong magnetic order, or give one to a crystal that really has none."], "caution": "The crystal's structure or ground state is in some doubt; see the notes after the results.", "structure": {"cell": {"a": 5.214, "b": 9.804, "c": 8.395, "beta": 106.19}, "sites": [["Cr", "4e", 0.1007, 0.2262, 0.3751], ["Mo", "4e", 0.4827, 0.0153, 0.8003], ["F", "4e", 0.1473, 0.6001, 0.2678], ["F", "4e", 0.1872, 0.6398, 0.6427], ["F", "4e", 0.2541, 0.1566, 0.6516], ["F", "4e", 0.353, 0.1178, 0.9892], ["F", "4e", 0.4001, 0.1011, 0.3684]], "relaxed_in": "r²SCAN+U (U = 1 eV on Cr and 2.7 eV on Mo)", "starting_structure": "a calculated one from the Alexandria database"}, "values": {"gap_slope_with_pressure_meV_per_GPa": -78.5, "gap_slope_with_log_volume_eV": 2.45, "least_direct_gap_slope_with_log_volume_eV": 2.47, "log_moment_slope_with_log_volume": 0.06, "hydrostatic_bulk_modulus_GPa": 31.2}, "ground_state": {"method": "r²SCAN+U", "program": "dft", "energy_above_hull_meV_per_atom": 138, "band_gap_eV": 2.32, "magnetic_order": "antiferromagnetic"}, "notes_on_the_results": {"notes": ["With 2% less and more volume (steps of 0.02 in ln V), and the shape and atoms relaxed, in the same magnetic order, the pressure changes by +0.62 and −0.62 GPa, which is a bulk modulus of 31.2 GPa. Each 1% of volume changes a by 0.79%, b by −0.14% and c by 0.60%, and the angles too.", "The r²SCAN+U gap changes by −46 meV when squeezed and by +52 meV when stretched, so dE/d ln V is 2.45 eV and dE/dP is −78.5 meV per GPa.", "The gap stays direct, so the least direct gap has nearly the same slope.", "The integral of the spin density's size, which is 0.99 μB per atom, changes by −0.12% when squeezed and by +0.12% when stretched, so d ln m/d ln V is 0.06.", "The remaining notes are on the crystal's structure and ground state.", "The lowest calculated mixture of competing phases rests on the fitted energy of Mo, with which that metal's compounds are usually off by 0.1 eV for each of its atoms, and seldom by over 0.3. Alloys and other metal-rich compounds of Mo are left out in r²SCAN+U, and one of them might lower the mixture.", "A U works against bonds between atoms of Mo or W, and favours moments in their place. In this crystal, atoms of Mo or W have moments, and their polyhedra share edges or faces. Not all such neighbours really bond. But if these do, their moments, their couplings and the gap may be false, and a form with shorter bonds may be more stable."]}, "run_times": {"this_property": ["r²SCAN+U relaxation in a fixed cell, 9 runs (56 atoms, 48 k-points, spin-polarised): from 57 s (1 step) to 2.1 min (5 steps) on 16 vCPUs (AMD EPYC), summing to 15 min.", "r²SCAN+U single point with band energies, 3 runs (56 atoms, 48 k-points, bands at 24 k-points, spin-polarised): 61 to 76 s each on 16 vCPUs (AMD EPYC), summing to 3.4 min.", "Together these used 5.0 vCPU-hours."]}}